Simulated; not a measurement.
{"formula": "FeSn2O2Cl2", "space_group": "C2/m", "property": "band gap and magnetic moments under pressure", "method": {"name": "r²SCAN+U+rVV10 (U = 2.5 eV on Fe), from cells of slightly less and more volume with the shape and atoms relaxed, at 0 K", "program": "dft", "known_error": "In our tests of r²SCAN on nine mostly stiff crystals without moments, the gap's dE/d ln V was on average 1.0 eV from the measured one and its dE/dP 7 meV per GPa, though a soft crystal's error per GPa can be many times that, and those tests say nothing of a magnet's slopes."}, "notes": ["Its molecules, chains or layers are only weakly bound to one another, so the modulus, and any slope per GPa, is rough.", "The slopes leave out spin–orbit coupling, which can change them.", "The remaining notes are on the crystal's structure and ground state.", "In our tests on oxides, the gap in r²SCAN with a U missed measured ones by 0.5 eV on average, and was about as often too wide as too narrow.", "r²SCAN+U+rVV10 can choose the wrong magnetic order, or give one to a crystal that really has none."], "caution": "Some of these results are doubtful; see the notes after them.", "structure": {"cell": {"a": 11.759, "b": 3.591, "c": 7.802, "beta": 124.32}, "sites": [["Fe", "2a", 0, 0, 0], ["Sn", "4i", 0.1844, 0, 0.7697], ["O", "4i", 0.1902, 0, 0.057], ["Cl", "4i", 0.4229, 0, 0.7256]], "relaxed_in": "r²SCAN+U+rVV10 (U = 2.5 eV on Fe)", "starting_structure": "a calculated one from the Alexandria database"}, "values": {"gap_slope_with_pressure_meV_per_GPa": -98.0, "gap_slope_with_log_volume_eV": 2.78, "least_direct_gap_slope_with_log_volume_eV": 0.28, "log_moment_slope_with_log_volume": 0.02, "hydrostatic_bulk_modulus_GPa": 28.4}, "ground_state": {"method": "r²SCAN+U+rVV10", "program": "dft", "energy_above_hull_meV_per_atom": 0, "band_gap_eV": 2.39, "band_gap_with_spin_orbit_eV": 2.38, "magnetic_order": "antiferromagnetic"}, "notes_on_the_results": {"notes": ["With 2% less and more volume (steps of 0.02 in ln V), and the shape and atoms relaxed, in the same magnetic order, the pressure changes by +0.63 and −0.50 GPa, which is a bulk modulus of 28.4 GPa. Each 1% of volume changes a by 0.13%, b by 0.12% and c by 0.49%, and the angles too.", "The r²SCAN+U+rVV10 gap changes by −59 meV when squeezed and by +52 meV when stretched, so dE/d ln V is 2.78 eV and dE/dP is −98.0 meV per GPa.", "The least direct gap changes by −4 meV when squeezed and by +7 meV when stretched, so its dE/d ln V is 0.28 eV and its dE/dP is −9.8 meV per GPa.", "The integral of the spin density's size, which is 0.57 μB per atom, changes by −0.03% when squeezed and by +0.03% when stretched, so d ln m/d ln V is 0.02.", "A slope of under 1 eV in the volume is within the method's error, so even its sign is unsure."]}, "run_times": {"this_property": ["r²SCAN+U+rVV10 relaxation in a fixed cell, 7 runs (14 atoms, 140 k-points, spin-polarised): from 10 s (3 steps) to 49 s (1 step) on 16 vCPUs, summing to 2.9 min.", "r²SCAN+U+rVV10 single point with band energies, 3 runs (14 atoms, 140 k-points, bands at 44 k-points, spin-polarised): 15 to 27 s each on 16 vCPUs (Intel Xeon), summing to 66 s.", "Together these used 64 vCPU-minutes."]}}